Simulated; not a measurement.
{"formula": "Y5Sn2Ge2", "space_group": "Cmce", "property": "orbital make-up of the electronic states", "method": {"name": "r²SCAN, with Löwdin's projections of the states", "program": "our DFT code", "known_error": "In our tests on 61 crystals, our DFT code and VASP agreed within 0.05 eV on a centre and 1 point on a share nine times in ten, but another choice of orbitals often changes a share by 10 to 60% of itself, and typically moves a centre by 0.1 eV, or by 0.3 for an early metal's d and 0.7 for a metal's p."}, "notes": ["Our DFT code projects the states on free atoms' orbitals, made orthogonal by Löwdin's method, and our own script averages over energy, so counts and shares are approximate.", "A shell's centre is the mean energy of the middle 80% of its filled states, over all its element's atoms, and its marks are the means around their 10% and 90% points. Its count includes its share of the bonds, so a formally empty shell has one too.", "Energies are from the Fermi level, and states are counted down to −17 eV. A shell may have gaps between its marks, so its centre is a mean and needn't be a level. Weight in a distant band can pull a mark far out, and the centre too.", "Densities of states are of both spins, and are converged to about 5%, except beside narrow peaks and in dips. Those at the Fermi level are averaged over about 0.1 eV, so beside a steep edge they take in its tail.", "The rest of the states lies in shells that aren't named, such as most elements' outer s, or in no orbital, as between the atoms. Most metals' empty p shells aren't projected on, so their neighbours' counts and shares take in part of that weight.", "The d shell of Y is wide enough to take in part of the neighbours' states, so its weight in the filled states and at the Fermi level can be too high.", "These states are calculated without spin–orbit coupling, which would split Sn 5p."], "structure": {"cell": {"a": 15.24, "b": 7.955, "c": 7.914}, "sites": [["Y", "4a", 0, 0, 0], ["Y", "16g", 0.1291, 0.1671, 0.3342], ["Sn", "8d", 0.208, 0, 0], ["Ge", "8f", 0, 0.138, 0.638]], "relaxed_in": "r²SCAN", "starting_structure": "a calculated one from the Alexandria database"}, "values": {"filled_shells": {"Y 4d": {"electrons_per_atom": 2.0, "centre_eV": -1.86, "lower_mark_eV": -6.3, "upper_mark_eV": -0.3}, "Sn 5s": {"electrons_per_atom": 1.4, "centre_eV": -7.08, "lower_mark_eV": -7.7, "upper_mark_eV": -5.4}, "Sn 5p": {"electrons_per_atom": 3.2, "centre_eV": -1.62, "lower_mark_eV": -3.2, "upper_mark_eV": -0.4}, "Ge 4s": {"electrons_per_atom": 1.4, "centre_eV": -8.17, "lower_mark_eV": -9.0, "upper_mark_eV": -6.4}, "Ge 4p": {"electrons_per_atom": 3.2, "centre_eV": -2.0, "lower_mark_eV": -3.4, "upper_mark_eV": -0.7}}, "states_at_the_fermi_level_per_eV_per_atom": 0.36, "mean_states_per_eV_per_atom_in_ranges_from_the_fermi_level": {"−1.5 to 0 eV": 0.78, "−0.3 to 0 eV": 0.51, "0 to 0.3 eV": 0.27, "0 to 1.5 eV": 0.53}, "shares_at_the_fermi_level_percent": {"Y 4d": 56, "Sn 5p": 26, "Ge 4p": 12, "Ge 4s": 1, "Sn 5s": 1, "the rest": 4}, "states_at_the_fermi_level_per_eV_per_atom_of_its_element": {"Y 4d": 0.37, "Sn 5s": 0.01, "Sn 5p": 0.43, "Ge 4s": 0.011, "Ge 4p": 0.2}}, "ground_state": {"method": "r²SCAN", "program": "our DFT code", "energy_above_hull_meV_per_atom": 18, "magnetic_order": "none"}, "notes_on_the_results": {"notes": ["Within 1.5 eV of the Fermi level the density of states, per eV and atom and averaged over about 0.1 eV, is highest (1.47) at −1.45 eV. It stays above half of that from −2.08 to −1.18 eV, which reaches beyond those 1.5 eV. Within 1.5 eV of the Fermi level it is lowest (0.16) at +0.35 eV."]}, "run_times": {"this_property": ["Our DFT code, r²SCAN single point with density of states (18 atoms, 5×5×5 k-mesh, 900-point k-mesh for the density of states): 60 s on 16 vCPUs (AMD EPYC)."]}}